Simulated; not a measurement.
{"formula": "IrWTe4", "space_group": "Cm", "property": "band gap", "method": {"name": "HSE06, without phonons or spin–orbit coupling", "program": "dft", "known_error": "In our one test on a magnet of a 4d or 5d metal HSE06's gap was about 2 eV wider than the measured one, and in 44 magnetic insulators of 3d metals it missed by 0.7 eV on average."}, "notes": ["Whether the gap is direct is judged in the zone of the magnetic cell, which is twice as large as the crystal's primitive cell and folds its bands.", "Spin–orbit coupling, which is left out, may narrow this gap.", "In our tests on 257 tellurides, it took 0.2 eV off the gap in the median, and up to 0.6.", "HSE06 with spin–orbit coupling isn't set up here for magnets.", "An atomic sphere holds only a third to three quarters of a 4d or 5d ion's spin.", "The remaining notes are on the crystal's structure and ground state.", "The ground state's two gaps alone don't show whether spin–orbit coupling has inverted the bands.", "The magnetic orders were compared without spin–orbit coupling, which is strong on W, and can change which is lowest.", "r²SCAN+rVV10 can choose the wrong magnetic order, or give one to a crystal that really has none."], "caution": "Some of these results are doubtful; see the notes after them.", "structure": {"cell": {"a": 13.766, "b": 3.792, "c": 6.224, "beta": 102.04}, "sites": [["Ir", "2a", 0, 0, 0], ["W", "2a", 0.4932, 0, 0.6096], ["Te", "2a", 0.1003, 0, 0.4264], ["Te", "2a", 0.3988, 0, 0.1587], ["Te", "2a", 0.6356, 0, 0.9555], ["Te", "2a", 0.855, 0, 0.6436]], "relaxed_in": "r²SCAN+rVV10", "starting_structure": "a calculated one from the Alexandria database"}, "values": {"band_gap_eV": 0.67, "gap_type": "indirect", "least_direct_gap_eV": 0.72, "band_gap_with_spin_orbit_eV": null, "sizes_of_the_largest_moments_within_atomic_spheres_μB": {"W": 0.64}}, "ground_state": {"method": "r²SCAN+rVV10", "program": "dft", "energy_above_hull_meV_per_atom": 90, "band_gap_eV": 0.34, "band_gap_with_spin_orbit_eV": 0.23, "magnetic_order": "antiferromagnetic"}, "notes_on_the_results": {"notes": ["HSE06 can hold up moments and open a false gap in a compound of a 4d or 5d metal that is really a metal, as many ruthenates and molybdates are.", "The remaining notes are on the crystal's structure and ground state.", "Against the structure on which the magnetic orders were first compared, the lowest one's relaxation strains the crystal by up to 1.7%."]}, "run_times": {"this_property": ["HSE06 single point with band energies, 2 runs (12 atoms, 24 k-points, bands at 8 k-points, spin-polarised): 61 s to 2.5 min each on 16 vCPUs.", "PBEsol+U single point, 6 runs (12 atoms, 8 k-points, spin-polarised): 8 to 12 s each on 4 vCPUs (AMD EPYC), summing to 53 s.", "PBEsol+U search for the lowest filling of the orbitals (12 atoms, 8 k-points, spin-polarised, light settings): 11 s on 4 vCPUs (AMD EPYC).", "Together these used 61 vCPU-minutes."]}}